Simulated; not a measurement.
{"material": "Pd(111) on HfO₂(001) (tetragonal zirconia structure)", "family": "metal films on oxides and halides", "design": {"metal": "Pd(111)", "substrate": "t-HfO2(001)"}, "interface": "Pd(111) on HfO₂(001) (tetragonal zirconia structure)", "metal_structure": "fcc", "model": "A clean film on a clean face, at 0 K. It is strained to a common cell with at least six of its atoms to a layer, and never to a smaller one or a multiple of that, even where the two lattices match, so it usually meets the face at many different sites. The work of adhesion is the work to part them, or twice the metal's surface energy if that is less. The contact angle follows from it by the Young–Dupré equation.", "method": "r²SCAN+rVV10 with PAW at 450 eV, in the DFT code. The learned potential PET-MAD searched for the face's reconstruction and the film's placing, and DFT relaxed the lowest that it found, with the ceramic's lower half held and the film's outer layers rigid. There is no dipole correction. Each material's crystal and surface energy, and an insulator's band edges, were calculated once beforehand, and aren't among this design's timed runs.", "check_against_measurements": {"summary": "The work of adhesion was compared with published wetting, mostly read at second hand (Harding 1970, Ogino 1973, Li 1992, Gladkikh 2015, and others). Nearly all is of liquid drops, whose works were divided by 0.78, the median ratio of the liquids' measured tensions to the calculated surface energies. On 46 pairs, changes were 0.73 J/m² off, against 0.84 for predicting none, but changes of substrate alone were no better than predicting none, and Fe, Co and Ni on silica came out about 1 J/m² too low. So the least change is supported only for a change of metal. A single contact angle, fitted to all pairs, does better, at 0.60. Pairs that reacted in the laboratory were left out, though some are allowed here, such as Ti on MgO. The angle was not scored, and the height and the barrier are unchecked. Three pairs that were found later, on Y₂O₃ and BaTiO₃, were missed by 0.4 to 0.6 J/m², and leave those figures nearly as they are. Only 16 of the listed crystals were compared, so the rest are unchecked, as are films of Sb, Bi and compounds.", "properties": {"work of adhesion": {"bar": "missed, with an error in a change of 0.73 J/m² where at most 0.45 was allowed, and 73% of signs right where 80% were needed", "least_change_taken_as_resolved": "0.8 J/m²"}}, "failed": {"a work of adhesion's change between two substrates": "an error in a change of 0.68 J/m², against a bar of 0.45 and 0.60 for predicting no change"}}, "work_of_adhesion_J_per_m2": 1.14, "work_to_part_J_per_m2": 1.14, "work_to_part_before_sides_relax_J_per_m2": 1.41, "work_to_part_by_PET_MAD_J_per_m2": 0.78, "given_back_as_sides_relax_J_per_m2": {"film": 0.01, "ceramic": 0.25}, "contact_angle_degrees": 113, "metal_surface_energy_J_per_m2": 1.89, "ceramic_surface_energy_mean_of_both_faces_J_per_m2": 1.74, "first_layer_above_highest_ceramic_atom_angstrom": 2.01, "first_layer_to_nearest_ceramic_atom": {"Pd–O": {"least_angstrom": 2.07, "mean_angstrom": 2.51, "film_atoms": 12, "film_atoms_near_the_least": 6, "near_means_within_angstrom": 0.35}, "Pd–Hf": {"least_angstrom": 2.73, "mean_angstrom": 3.24, "film_atoms": 12, "film_atoms_near_the_least": 3, "near_means_within_angstrom": 0.35}}, "in_the_top_angstrom_of_a_cell_of_the_bare_face": "1 O and 1 Hf", "area_angstrom2": 76.4, "film_principal_strains": [0.0197, -0.0478], "angle_as_laid_between_film_shortest_in_plane_bond_and_face_shortest_repeat_degrees": 0.0, "k_mesh": [4, 3, 1], "electron_barrier_with_HSE06_edges_eV": 2.44, "ceramic_HSE06_gap_on_its_mesh_eV": 6.36, "barrier_range_over_the_middle_atoms_eV": 0.59, "barrier_definition": "The bulk's HSE06 conduction edge, lined up on the electrostatic potential at the slab's middle atoms, less the slab's r²SCAN+rVV10 Fermi level. The range is the span of those atoms' line-ups. That span is between single sites of a thin, relaxed slab, and isn't the mean's error. In 173 test designs the innermost atoms alone moved the mean by at most about 0.25 eV.", "bulk_HSE06_and_r2SCAN_edges_seconds_on_16_CPUs": 11, "structure_relaxed_by_PET_MAD": {"cell_angstrom": [[3.569, 7.137, 0.0], [-7.137, 7.137, 0.0], [0.0, 0.0, 29.648]], "elements": ["O", "O", "O", "O", "O", "O", "Hf", "Hf", "Hf", "Hf", "Hf", "Hf", "O", "O", "O", "O", "O", "O", "O", "O", "O", "O", "O", "O", "Hf", "Hf", "Hf", "Hf", "Hf", "Hf", "O", "O", "O", "O", "O", "O", "O", "O", "O", "O", "O", "O", "Hf", "Hf", "Hf", "Hf", "Hf", "Hf", "O", "O", "O", "O", "O", "O", "O", "O", "O", "O", "O", "O", "Hf", "Hf", "Hf", "Hf", "Hf", "Hf", "O", "O", "O", "O", "O", "O", "Pd", "Pd", "Pd", "Pd", "Pd", "Pd", "Pd", "Pd", "Pd", "Pd", "Pd", "Pd", "Pd", "Pd", "Pd", "Pd", "Pd", "Pd", "Pd", "Pd", "Pd", "Pd", "Pd", "Pd", "Pd", "Pd", "Pd", "Pd", "Pd", "Pd", "Pd", "Pd", "Pd", "Pd", "Pd", "Pd", "Pd", "Pd", "Pd", "Pd", "Pd", "Pd", "Pd", "Pd", "Pd", "Pd", "Pd", "Pd"], "positions_angstrom": [[-1.844, 3.571, 5.5], [-1.844, 7.14, 5.5], [-1.844, 10.708, 5.5], [-5.413, 7.14, 5.5], [1.724, 3.571, 5.5], [1.724, 7.14, 5.5], [-0.062, 10.708, 6.44], [-3.631, 7.139, 6.44], [-3.631, 10.708, 6.44], [3.506, 7.139, 6.44], [-0.062, 3.571, 6.44], [-0.062, 7.139, 6.44], [-3.628, 5.355, 7.374], [-3.628, 8.924, 7.374], [-3.628, 12.492, 7.374], [-0.059, 1.786, 7.374], [-0.059, 5.355, 7.374], [-0.059, 8.924, 7.374], [-1.828, 3.57, 8.092], [-1.828, 7.139, 8.092], [-1.828, 10.708, 8.092], [-5.396, 7.139, 8.092], [1.741, 3.57, 8.092], [1.741, 7.139, 8.092], [-1.78, 5.355, 9.068], [-1.78, 8.923, 9.068], [-5.349, 5.355, 9.068], [-5.349, 8.923, 9.068], [1.788, 5.355, 9.068], [-1.78, 1.786, 9.068], [-3.569, 5.353, 10.091], [-3.569, 8.922, 10.091], [-3.569, 12.49, 10.091], [0.0, 1.784, 10.091], [-0.0, 5.353, 10.091], [-0.0, 8.922, 10.091], [-1.76, 3.533, 10.724], [-1.784, 7.132, 10.743], [-1.805, 10.755, 10.735], [-5.33, 7.107, 10.734], [1.782, 3.573, 10.734], [1.763, 7.177, 10.755], [-3.561, 3.571, 11.627], [-3.548, 7.1, 11.729], [-3.583, 10.782, 11.734], [-7.126, 7.153, 11.628], [0.016, 3.535, 11.723], [-0.02, 7.188, 11.735], [-3.359, 5.279, 12.658], [-3.58, 8.933, 12.676], [-3.798, 12.607, 12.692], [0.178, 1.713, 12.691], [-0.037, 5.357, 12.691], [-0.327, 9.003, 12.636], [-1.704, 3.411, 13.45], [-1.843, 7.126, 13.485], [-2.013, 10.871, 13.471], [-5.183, 7.015, 13.482], [1.784, 3.596, 13.396], [1.525, 7.298, 13.53], [-1.842, 5.278, 14.276], [-1.817, 8.992, 14.244], [-1.899, 12.513, 14.59], [-5.29, 8.901, 14.232], [1.67, 5.413, 14.272], [1.822, 8.942, 14.633], [-3.57, 5.049, 15.263], [-3.571, 9.073, 15.268], [-3.769, 12.807, 15.313], [0.175, 1.8, 15.302], [-0.07, 5.145, 15.271], [-0.114, 9.076, 15.27], [-3.84, 13.887, 17.328], [-2.323, 11.539, 17.318], [-0.792, 9.205, 17.284], [-6.486, 13.969, 17.373], [-5.017, 11.518, 17.353], [-3.522, 9.17, 17.34], [-2.027, 6.847, 17.293], [-7.686, 11.615, 17.271], [-2.678, 16.285, 17.296], [-1.167, 13.948, 17.279], [0.335, 11.642, 17.295], [-5.302, 16.338, 17.367], [-3.996, 15.458, 19.625], [-2.495, 13.106, 19.632], [-1.003, 10.746, 19.604], [-6.657, 15.509, 19.653], [-5.189, 13.093, 19.648], [-3.688, 10.723, 19.638], [-2.196, 8.384, 19.599], [-7.866, 13.136, 19.637], [-6.386, 10.714, 19.602], [-4.897, 8.364, 19.597], [0.171, 13.147, 19.63], [-5.479, 17.918, 19.567], [-4.162, 17.046, 21.901], [-2.675, 14.667, 21.901], [-1.188, 12.288, 21.901], [0.299, 9.909, 21.901], [-5.352, 14.667, 21.901], [-3.865, 12.288, 21.901], [-2.378, 9.909, 21.901], [-0.891, 7.53, 21.901], [-6.541, 12.288, 21.901], [-5.054, 9.909, 21.901], [-3.567, 7.53, 21.901], [-2.08, 5.151, 21.901], [-3.964, 13.874, 24.148], [-2.477, 11.495, 24.148], [-0.99, 9.116, 24.148], [-6.64, 13.874, 24.148], [-5.153, 11.495, 24.148], [-3.666, 9.116, 24.148], [-2.179, 6.737, 24.148], [-7.83, 11.495, 24.148], [-2.774, 16.253, 24.148], [-1.287, 13.874, 24.148], [0.2, 11.495, 24.148], [-5.451, 16.253, 24.148]]}, "structure_relaxed_by_DFT": {"cell_angstrom": [[3.569, 7.137, 0.0], [-7.137, 7.137, 0.0], [0.0, 0.0, 29.648]], "elements": ["O", "O", "O", "O", "O", "O", "Hf", "Hf", "Hf", "Hf", "Hf", "Hf", "O", "O", "O", "O", "O", "O", "O", "O", "O", "O", "O", "O", "Hf", "Hf", "Hf", "Hf", "Hf", "Hf", "O", "O", "O", "O", "O", "O", "O", "O", "O", "O", "O", "O", "Hf", "Hf", "Hf", "Hf", "Hf", "Hf", "O", "O", "O", "O", "O", "O", "O", "O", "O", "O", "O", "O", "Hf", "Hf", "Hf", "Hf", "Hf", "Hf", "O", "O", "O", "O", "O", "O", "Pd", "Pd", "Pd", "Pd", "Pd", "Pd", "Pd", "Pd", "Pd", "Pd", "Pd", "Pd", "Pd", "Pd", "Pd", "Pd", "Pd", "Pd", "Pd", "Pd", "Pd", "Pd", "Pd", "Pd", "Pd", "Pd", "Pd", "Pd", "Pd", "Pd", "Pd", "Pd", "Pd", "Pd", "Pd", "Pd", "Pd", "Pd", "Pd", "Pd", "Pd", "Pd", "Pd", "Pd", "Pd", "Pd", "Pd", "Pd"], "positions_angstrom": [[-1.844, 3.571, 5.5], [-1.844, 7.14, 5.5], [-1.844, 10.708, 5.5], [-5.413, 7.14, 5.5], [1.724, 3.571, 5.5], [1.724, 7.14, 5.5], [-0.062, 10.708, 6.44], [-3.631, 7.139, 6.44], [-3.631, 10.708, 6.44], [3.506, 7.139, 6.44], [-0.062, 3.571, 6.44], [-0.062, 7.139, 6.44], [-3.628, 5.355, 7.374], [-3.628, 8.924, 7.374], [-3.628, 12.492, 7.374], [-0.059, 1.786, 7.374], [-0.059, 5.355, 7.374], [-0.059, 8.924, 7.374], [-1.828, 3.57, 8.092], [-1.828, 7.139, 8.092], [-1.828, 10.708, 8.092], [-5.396, 7.139, 8.092], [1.741, 3.57, 8.092], [1.741, 7.139, 8.092], [-1.78, 5.355, 9.068], [-1.78, 8.923, 9.068], [-5.349, 5.355, 9.068], [-5.349, 8.923, 9.068], [1.788, 5.355, 9.068], [-1.78, 1.786, 9.068], [-3.569, 5.353, 10.091], [-3.569, 8.922, 10.091], [-3.569, 12.49, 10.091], [0.0, 1.784, 10.091], [0.0, 5.353, 10.091], [0.0, 8.922, 10.091], [-1.754, 3.531, 10.697], [-1.786, 7.133, 10.72], [-1.807, 10.77, 10.732], [-5.33, 7.103, 10.711], [1.78, 3.567, 10.719], [1.758, 7.191, 10.737], [-3.548, 3.581, 11.625], [-3.549, 7.107, 11.733], [-3.59, 10.788, 11.752], [-7.128, 7.145, 11.622], [0.017, 3.526, 11.736], [-0.028, 7.196, 11.75], [-3.356, 5.289, 12.63], [-3.591, 8.937, 12.652], [-3.871, 12.61, 12.652], [0.155, 1.698, 12.675], [-0.051, 5.351, 12.665], [-0.351, 9.023, 12.61], [-1.719, 3.41, 13.404], [-1.836, 7.143, 13.444], [-2.056, 10.9, 13.487], [-5.195, 7.003, 13.452], [1.77, 3.583, 13.388], [1.468, 7.291, 13.507], [-1.831, 5.29, 14.24], [-1.828, 9.007, 14.234], [-1.874, 12.529, 14.639], [-5.313, 8.884, 14.231], [1.671, 5.41, 14.276], [1.801, 8.936, 14.594], [-3.534, 5.037, 15.219], [-3.584, 9.028, 15.218], [-3.764, 12.956, 15.23], [0.139, 1.82, 15.256], [-0.086, 5.13, 15.225], [-0.118, 9.115, 15.217], [-3.824, 13.879, 17.276], [-2.313, 11.532, 17.248], [-0.801, 9.186, 17.251], [-6.473, 13.967, 17.286], [-4.998, 11.509, 17.27], [-3.509, 9.16, 17.285], [-2.022, 6.825, 17.254], [-7.658, 11.599, 17.238], [-2.646, 16.272, 17.255], [-1.158, 13.93, 17.213], [0.356, 11.61, 17.265], [-5.297, 16.333, 17.31], [-4.001, 15.458, 19.569], [-2.502, 13.107, 19.562], [-1.008, 10.739, 19.555], [-6.665, 15.502, 19.588], [-5.191, 13.092, 19.574], [-3.692, 10.726, 19.57], [-2.204, 8.379, 19.545], [-7.863, 13.13, 19.571], [-6.384, 10.719, 19.552], [-4.906, 8.367, 19.537], [0.164, 13.138, 19.573], [-5.481, 17.911, 19.519], [-4.174, 17.039, 21.834], [-2.687, 14.66, 21.834], [-1.2, 12.281, 21.834], [0.286, 9.902, 21.834], [-5.364, 14.66, 21.834], [-3.877, 12.281, 21.834], [-2.39, 9.902, 21.834], [-0.903, 7.523, 21.834], [-6.553, 12.281, 21.834], [-5.066, 9.902, 21.834], [-3.58, 7.523, 21.834], [-2.092, 5.144, 21.834], [-3.976, 13.867, 24.081], [-2.489, 11.488, 24.081], [-1.002, 9.109, 24.081], [-6.652, 13.867, 24.081], [-5.166, 11.488, 24.081], [-3.678, 9.109, 24.081], [-2.192, 6.73, 24.081], [-7.842, 11.488, 24.081], [-2.786, 16.246, 24.081], [-1.3, 13.867, 24.081], [0.187, 11.488, 24.081], [-5.463, 16.246, 24.081]]}, "run_times": ["search of a film's placings with PET-MAD (120 atoms): 116 s on 16 vCPUs (AMD EPYC).", "r²SCAN+rVV10 relaxation of a slab, 5 runs (48 to 120 atoms): 47 to 841 s each on 16 vCPUs (AMD EPYC).", "r²SCAN+rVV10 levels of a slab (120 atoms): 209 s on 16 vCPUs (AMD EPYC)."]}